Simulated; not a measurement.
{"formula": "FePd4Pt3", "space_group": "Pmmn", "property": "magnetocrystalline anisotropy and orbital moments", "method": {"name": "r²SCAN with spin–orbit coupling, in the projected form, by second variation, summed by tetrahedra", "program": "dft", "known_error": "On 20 ferromagnetic metals in our tests, given their measured structures and orders, it had the measured easy direction for 16 and the anisotropy constant within a factor of two for 10, but another order can reverse its sign. r²SCAN has no unique form for spins that can tilt. On 60 random magnets with small cells, in the DFT code but with smearing, older PAW data and coarser k-meshes, the spin–orbit part in its multicollinear form, which we trust less, differed from the projected form's by a median of 21%, and had the other sign for 6. In the projected form, second variation came within 10% of self-consistent runs for 56 of the 58 of those that had both."}, "notes": ["The anisotropy field is 2K/M, the magnetic hardness is √(K/μ₀M²), and the bound on the energy product is for a coercivity as large as that field.", "With so heavy an element, second variation can be a third off a self-consistent result.", "The anisotropy is for 0 K, and includes the dipolar energy. We haven't tested the orbital moments against measurements.", "An element's sites are numbered as they come in the structure.", "The remaining notes are on the crystal's structure and ground state.", "r²SCAN puts the magnetic metals Cr, Fe and Co too low in energy beside many of their compounds, so one that has been made can seem unstable, most of all where that element is among its competing phases.", "r²SCAN can give a metal moments that are too large, or that the real one lacks, and can choose the wrong order."], "values": {"anisotropy_constant_MJ_per_m3": 1.44, "anisotropy_energy_meV_per_magnetic_atom": 1.1, "easy_axis": "c", "direction_is_clear_of_the_k_point_error": true, "anisotropy_field_T": 6.7, "magnetic_hardness_parameter": 2.49, "bound_on_the_energy_product_kJ_per_m3": 58, "spin_magnetisation_T": 0.54, "orbital_moments_μB": {"spins along c": {"Fe": 0.07, "Pd1": 0.033, "Pd2": 0.035, "Pd3": 0.03, "Pt1": 0.057, "Pt2": 0.077}, "spins along a": {"Fe": 0.066, "Pd1": 0.009, "Pd2": 0.011, "Pd3": 0.025, "Pt1": 0.091, "Pt2": 0.088}}}, "structure": {"origin_choice": 2, "cell": {"a": 3.894, "b": 7.816, "c": 7.794}, "sites": [["Fe", "2a", 0.25, 0.25, 0.1213], ["Pd", "2a", 0.25, 0.25, 0.6261], ["Pd", "2b", 0.25, 0.75, 0.6286], ["Pd", "4e", 0.25, 0.0023, 0.37], ["Pt", "2b", 0.25, 0.75, 0.119], ["Pt", "4e", 0.25, 0.5036, 0.8781]], "relaxed_in": "r²SCAN", "starting_structure": "a calculated one from the Alexandria database"}, "ground_state": {"method": "r²SCAN", "program": "dft", "energy_above_hull_meV_per_atom": 24, "magnetic_order": "ferromagnetic"}, "notes_on_the_results": {"notes": ["Spin–orbit coupling is added to the collinear state by second variation. In r²SCAN the spin moments within atomic spheres are Fe 3.53, Pd1 0.23, Pd2 0.27, Pd3 0.31, Pt1 0.31, Pt2 0.37 μB. The magnetic atoms are taken to be those of Fe.", "The easiest direction is c. Spins along a cost 1.07 meV per magnetic atom more, and along b, the hardest, 1.09. The barrier between the first two is K = 1.44 MJ/m³, to within about 0.35 from the k-points and how they are summed.", "In meV per magnetic atom, the energy along a less that along c is made of +1.62 from spin–orbit coupling in second variation with smearing, −0.52 from removing the smearing and −0.03 from the dipolar fields between the atoms (without a sample's shape). Half the change in each element's spin–orbit energy is Fe +0.28, Pd −0.45, Pt +1.83. That splits what two elements cause together equally between them, and would add up to the first part if second order were exact.", "Orbital moments are means over a site's atoms, projected on orthogonalised (Löwdin) atomic orbitals, in second variation, and positive where parallel to the atom's spin.", "The dipolar part is summed over the spin density of the run without spin–orbit coupling. It leaves out each atom's field on itself, taking an atom to be all the points that lie nearest to it.", "In its projected form, r²SCAN sees the spin density only along the direction that is being tested, so a tilt of the spins away from that direction has no exchange field.", "The finest k-mesh has 6,750 points. The directions' energies are summed on it by tetrahedra, which have no smearing but converge more slowly with the k-mesh. The density, the spin and orbital moments and the elements' shares have a Gaussian smearing of 0.1 eV. The PAW data and the cutoff, of 627 eV, are the defaults of the DFT code."]}, "run_times": {"this_property": ["r²SCAN single point (16 atoms, 250 k-points, spin-polarised): 48 s on 8 vCPUs (Intel Xeon).", "NumPy and SciPy, dipolar sum over the spin density: 8 s on 8 vCPUs (Intel Xeon).", "r²SCAN single point with force-theorem magnetic anisotropy, continued from the converged state, 2 runs (16 atoms, 250 k-points, spin-polarised): 9.9 min (2,000-point k-mesh for the non-self-consistent bands) and 22 min (6,750-point k-mesh for the non-self-consistent bands) on 8 vCPUs (Intel Xeon).", "Together these used 4.3 vCPU-hours."]}}